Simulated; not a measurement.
{"material": "amorphous SiO₂/largely crystalline HfO₂ with an oxide layer of 75% Sc and 25% Zr", "family": "dipole layers between amorphous silica and largely crystalline hafnia", "design": {"dopant": "Sc", "codopant": "Zr", "share": 25}, "added_cations_1e14_per_cm2": {"Sc": 5.44, "Zr": 1.81}, "method": "Learned potentials made this structure. NEP89 quenched the two films, and PET-MAD relaxed them, and then, with every mass set to 25 u, melted the middle of the stack at 5000 K, held it at 3200 K for 4.5 ps, cooled it to 1400 K in 9 ps and then to 100 K, and relaxed it. r²SCAN at 500 eV (PAW, Γ point, dipole correction) then relaxed it for up to 12 steps, towards 0.12 eV/Å. Atoms tagged 0 stayed where the potentials put them, and those tagged 2 moved as one body. The undoped stacks' and crystalline oxides' values were calculated beforehand in the DFT code, with the same PAW files. A threshold shift is the vacuum step of a blank, which is the same stack with a layer of HfO₂, less this stack's.", "check_against_measurements": "This method missed its check: for six elements, differences between mean shifts were 0.32 V off, where 0.25 was allowed and predicting no change gives 0.44. That supports a large change's direction, and not its size. The other quantities are unchecked. Measured with Sc alone, in other stacks: −0.05 V for a whole film of its oxide, with fixed charge taken out (Adachi et al., ECS Transactions 11(4), 157, 2007). No measured shift was compared for Zr.", "limits": "There is no silicon channel, gate metal or fixed charge, and the layer was put at the interface by hand. The potentials have no explicit long-range electrostatics. PET-MAD's energies favour large dipoles more than r²SCAN's do, so it probably exaggerates differences between layers. The slab's free faces can set its gap. The melt's height is fixed by an assumed volume for each oxide, which the added thickness mostly repeats.", "note": "This is one small glass. Its step scatters from glass to glass by 0.6 to 1.2 V, depending on the layer, so only the mean of many is a prediction. A state's shares are as the DFT code divides it among the atoms, and another division would give other shares.", "zero_of_the_shifts": "The blank only adds HfO₂ to HfO₂, which should shift nothing, yet its vacuum step lies 0.26 ± 0.05 V from that of the stack with no layer, for an unknown cause. So the zero of these shifts is unsure by about that much, and those from the blank were mostly more negative than the measured ones. This layer's mean shift is negative from the blank and positive from the stack with no layer, so the calculation doesn't show which way it moves a threshold.", "threshold_shift_of_all_cells_V": {"mean": -0.124, "standard_error": 0.065, "cells": 127, "mean_from_the_stack_with_no_layer": 0.14}, "r2SCAN": {"vacuum_step_hafnia_less_silica_eV": -1.201, "slab_gap_eV": 4.189, "highest_filled_state_shares": {"O": 0.95, "Si": 0.02, "Hf": 0.0, "Sc": 0.02, "Zr": 0.0}, "lowest_empty_state_shares": {"O": 0.39, "Si": 0.0, "Hf": 0.61, "Sc": 0.0, "Zr": 0.0}, "threshold_shift_V": -0.426, "largest_force_left_eV_per_angstrom": 0.108, "dopants": {"Sc": {"effective_coordination_number": 4.62, "oxygen_bond_angstrom": 2.045, "share_of_its_oxygens_on_Si": 0.52, "share_of_its_oxygens_on_Hf": 0.48}, "Zr": {"effective_coordination_number": 6.21, "oxygen_bond_angstrom": 2.138, "share_of_its_oxygens_on_Si": 0.0, "share_of_its_oxygens_on_Hf": 0.92}}, "Si_O_Si_bridges": 42, "oxygens_on_one_Si": 12, "O_O_bonds": 0}, "structure_from_the_learned_potentials": {"cell_angstrom": [10.5, 10.5, 29.0], "elements": "O O O Si O Si Si Si O O O O O O Si O Si Si O O O O O O Si O Si O O Si Si Si O Si O O O Si Si O O O O O O O O Si O O O Si O Si O O O O O O Si O Si O Si O Si O Si O Si O O O O O O O Hf O O O O O O Hf Hf Hf O Hf O Hf O O Hf O O O O O O O O O O Hf O O Hf O O O O Hf O Hf Hf O O O O Hf O Hf O O Hf O O O Hf Hf O O Hf Hf Hf Hf O Hf Hf O O Hf Sc Sc Zr O O O Zr O Sc O O O O O O O Sc Sc O O Sc", "tags": "101000111111111001111000110001010101111100111011101011100000001001110000112112112122122211111222121211211222112211112222212112211111212222212221111111111111111111111", "positions_angstrom": [[6.748, 9.714, 14.359], [4.009, 0.845, 5.819], [4.061, 8.312, 10.762], [4.506, 9.771, 5.934], [3.148, 3.468, 6.286], [2.521, 4.906, 6.883], [3.36, 4.881, 9.83], [8.934, 3.002, 9.318], [5.006, 10.242, 12.384], [10.435, 5.45, 10.996], [5.556, 4.053, 16.512], [8.855, 7.926, 12.884], [2.417, 5.636, 10.941], [7.31, 2.282, 12.598], [3.476, 1.623, 15.109], [4.399, 2.02, 8.179], [7.486, 9.611, 6.125], [4.121, 2.014, 9.799], [4.091, 9.191, 14.606], [3.584, 0.55, 10.299], [6.32, 4.522, 12.16], [7.993, 0.663, 5.984], [10.472, 0.589, 6.368], [8.596, 8.468, 5.711], [6.627, 3.122, 11.398], [6.167, 7.09, 11.656], [9.773, 7.464, 6.267], [3.448, 8.718, 5.223], [9.188, 4.302, 8.396], [4.586, 9.879, 10.889], [3.411, 1.947, 6.882], [10.06, 8.633, 12.145], [0.634, 7.739, 5.377], [8.266, 3.072, 13.694], [2.069, 1.305, 7.54], [2.228, 0.705, 14.564], [1.225, 3.51, 12.493], [5.263, 10.14, 13.997], [10.406, 3.963, 11.692], [7.543, 3.266, 10.082], [2.666, 6.396, 6.175], [0.243, 10.16, 8.764], [9.658, 8.695, 10.528], [3.136, 3.297, 10.09], [9.216, 4.032, 12.802], [9.349, 5.873, 6.194], [5.853, 9.876, 9.848], [1.091, 6.593, 10.946], [1.255, 7.543, 9.639], [8.902, 1.745, 8.262], [5.337, 2.356, 10.809], [9.834, 4.478, 6.908], [4.756, 5.539, 10.273], [5.933, 5.95, 12.815], [10.063, 2.898, 10.485], [1.863, 9.152, 7.063], [10.144, 7.732, 7.844], [6.03, 9.548, 5.352], [9.42, 3.087, 6.102], [0.948, 4.583, 7.057], [9.185, 1.55, 6.662], [3.348, 5.159, 8.24], [5.153, 7.108, 10.394], [7.209, 9.273, 7.688], [2.166, 7.961, 5.948], [0.41, 6.29, 17.965], [0.051, 8.574, 9.183], [3.411, 1.085, 16.676], [1.078, 0.036, 7.424], [4.611, 9.432, 7.532], [5.838, 8.989, 8.486], [5.655, 7.423, 8.875], [9.755, 7.469, 15.632], [3.004, 0.585, 19.914], [1.676, 4.218, 23.725], [8.333, 5.621, 17.754], [3.224, 5.534, 18.456], [4.115, 0.709, 23.775], [1.875, 9.363, 19.672], [5.899, 2.131, 18.048], [1.712, 2.471, 21.768], [0.708, 9.512, 18.026], [1.675, 0.718, 23.721], [6.928, 7.712, 23.726], [3.238, 9.426, 17.96], [5.553, 4.212, 22.252], [0.305, 4.215, 22.249], [8.221, 5.961, 23.349], [0.788, 4.248, 19.923], [7.241, 2.395, 19.622], [5.821, 7.739, 20.11], [1.673, 6.15, 19.607], [5.806, 4.115, 20.049], [4.118, 4.211, 23.776], [5.553, 0.71, 22.253], [9.366, 0.714, 23.777], [3.431, 2.734, 18.782], [1.714, 9.463, 21.767], [10.423, 4.444, 16.19], [9.369, 4.213, 23.775], [4.657, 6.936, 16.362], [0.139, 0.267, 16.062], [9.684, 2.466, 21.959], [3.283, 3.147, 14.72], [8.481, 9.587, 17.895], [8.219, 9.461, 23.351], [9.689, 9.466, 21.962], [4.436, 2.461, 21.962], [7.183, 9.458, 19.604], [3.078, 7.693, 19.759], [6.963, 5.963, 21.766], [9.687, 5.963, 21.956], [0.574, 7.775, 20.184], [4.699, 4.192, 18.302], [8.291, 7.63, 19.54], [1.992, 9.884, 16.316], [8.218, 2.463, 23.352], [4.438, 9.46, 21.959], [6.964, 9.457, 21.768], [6.928, 4.215, 23.722], [1.677, 7.712, 23.719], [0.731, 6.22, 15.86], [1.714, 5.96, 21.763], [9.019, 7.639, 17.562], [7.364, 7.642, 16.495], [4.438, 5.961, 21.959], [0.302, 0.716, 22.252], [5.814, 0.723, 20.151], [0.489, 0.638, 20.05], [5.696, 9.51, 18.229], [4.435, 0.679, 18.512], [1.739, 2.304, 19.691], [9.369, 7.711, 23.772], [8.366, 0.75, 19.707], [0.305, 7.712, 22.247], [5.556, 7.71, 22.252], [2.969, 5.96, 23.348], [2.968, 2.462, 23.35], [4.118, 7.71, 23.776], [7.302, 5.858, 19.671], [2.969, 9.459, 23.35], [6.961, 2.461, 21.769], [6.925, 0.712, 23.722], [9.809, 4.124, 18.025], [0.176, 0.929, 14.158], [6.483, 5.869, 16.162], [9.84, 0.601, 18.123], [8.43, 2.522, 17.638], [8.999, 1.906, 14.522], [1.992, 7.961, 15.89], [4.589, 7.688, 18.347], [7.445, 3.877, 14.851], [7.893, 8.132, 14.52], [5.01, 1.167, 14.654], [8.42, 4.102, 19.784], [0.498, 2.371, 18.122], [5.864, 5.982, 18.287], [4.368, 5.871, 13.288], [0.899, 7.614, 12.19], [10.438, 10.039, 12.84], [6.887, 2.542, 16.199], [3.605, 7.273, 14.758], [2.043, 5.82, 14.439], [6.699, 6.472, 14.154], [2.787, 4.42, 13.333]]}, "structure_after_r2SCAN": {"cell_angstrom": [10.5, 10.5, 29.0], "elements": "O O O Si O Si Si Si O O O O O O Si O Si Si O O O O O O Si O Si O O Si Si Si O Si O O O Si Si O O O O O O O O Si O O O Si O Si O O O O O O Si O Si O Si O Si O Si O Si O O O O O O O Hf O O O O O O Hf Hf Hf O Hf O Hf O O Hf O O O O O O O O O O Hf O O Hf O O O O Hf O Hf Hf O O O O Hf O Hf O O Hf O O O Hf Hf O O Hf Hf Hf Hf O Hf Hf O O Hf Sc Sc Zr O O O Zr O Sc O O O O O O O Sc Sc O O Sc", "tags": "101000111111111001111000110001010101111100111011101011100000001001110000112112112122122211111222121211211222112211112222212112211111212222212221111111111111111111111", "positions_angstrom": [[6.659, 9.391, 14.366], [4.009, 0.845, 5.819], [4.011, 8.243, 10.719], [4.506, 9.771, 5.934], [3.148, 3.468, 6.286], [2.521, 4.906, 6.883], [3.351, 4.842, 9.816], [8.89, 2.995, 9.288], [4.912, 10.089, 12.4], [10.416, 5.365, 11.015], [5.43, 3.517, 16.292], [8.784, 7.83, 12.838], [2.386, 5.574, 10.902], [7.364, 2.141, 12.457], [3.386, 1.284, 15.027], [4.399, 2.02, 8.179], [7.486, 9.611, 6.125], [4.091, 1.944, 9.788], [3.996, 8.872, 14.569], [3.526, 0.486, 10.284], [6.344, 4.384, 12.035], [7.993, 0.663, 5.984], [10.472, 0.589, 6.368], [8.596, 8.468, 5.711], [6.626, 2.983, 11.302], [6.121, 7.011, 11.638], [9.773, 7.464, 6.267], [3.448, 8.718, 5.223], [9.188, 4.302, 8.396], [4.524, 9.808, 10.877], [3.411, 1.947, 6.882], [9.984, 8.529, 12.093], [0.634, 7.739, 5.377], [8.257, 2.888, 13.63], [2.069, 1.305, 7.54], [2.189, 0.373, 14.384], [1.192, 3.302, 12.389], [5.183, 9.825, 13.991], [10.369, 3.868, 11.686], [7.449, 3.211, 9.947], [2.666, 6.396, 6.175], [0.243, 10.16, 8.764], [9.597, 8.612, 10.48], [3.149, 3.258, 10.112], [9.225, 3.928, 12.849], [9.349, 5.873, 6.194], [5.816, 9.851, 9.864], [1.058, 6.524, 10.936], [1.23, 7.507, 9.647], [8.902, 1.745, 8.262], [5.313, 2.204, 10.805], [9.834, 4.478, 6.908], [4.75, 5.492, 10.238], [5.892, 5.773, 12.687], [9.962, 2.842, 10.482], [1.863, 9.152, 7.063], [10.144, 7.732, 7.844], [6.03, 9.548, 5.352], [9.42, 3.087, 6.102], [0.948, 4.583, 7.057], [9.185, 1.55, 6.662], [3.348, 5.159, 8.24], [5.123, 7.065, 10.364], [7.209, 9.273, 7.688], [2.166, 7.961, 5.948], [0.339, 5.774, 17.723], [0.046, 8.562, 9.179], [3.241, 0.697, 16.562], [1.078, 0.036, 7.424], [4.611, 9.432, 7.532], [5.838, 8.989, 8.486], [5.655, 7.423, 8.875], [9.644, 6.932, 15.457], [2.904, 0.0, 19.692], [1.592, 3.634, 23.478], [8.254, 5.04, 17.541], [3.074, 4.917, 18.169], [4.031, 0.125, 23.528], [1.787, 8.79, 19.411], [5.826, 1.566, 17.782], [1.627, 1.887, 21.521], [0.643, 8.992, 17.76], [1.591, 0.134, 23.474], [6.844, 7.128, 23.479], [3.176, 8.919, 17.696], [5.469, 3.628, 22.005], [0.22, 3.63, 22.002], [8.137, 5.377, 23.102], [0.688, 3.672, 19.686], [7.154, 1.828, 19.372], [5.723, 7.188, 19.867], [1.583, 5.57, 19.355], [5.728, 3.549, 19.811], [4.034, 3.627, 23.529], [5.468, 0.126, 22.006], [9.282, 0.13, 23.53], [3.412, 2.179, 18.715], [1.629, 8.878, 21.52], [10.382, 3.911, 15.962], [9.284, 3.629, 23.528], [4.571, 6.435, 16.139], [0.055, -0.171, 15.842], [9.6, 1.882, 21.712], [3.22, 2.798, 14.597], [8.442, 9.002, 17.709], [8.135, 8.877, 23.104], [9.605, 8.882, 21.715], [4.352, 1.877, 21.715], [7.106, 8.887, 19.37], [2.981, 7.116, 19.445], [6.879, 5.379, 21.519], [9.603, 5.379, 21.709], [0.481, 7.206, 19.93], [4.589, 3.649, 18.074], [8.192, 7.042, 19.353], [1.922, 9.434, 16.075], [8.134, 1.879, 23.105], [4.354, 8.876, 21.712], [6.88, 8.873, 21.522], [6.843, 3.631, 23.475], [1.593, 7.128, 23.472], [0.649, 5.717, 15.642], [1.63, 5.376, 21.516], [8.972, 7.052, 17.421], [7.274, 7.108, 16.41], [4.354, 5.376, 21.712], [0.218, 0.132, 22.005], [5.726, 0.162, 19.913], [0.393, 0.067, 19.811], [5.634, 8.973, 17.99], [4.351, 0.137, 18.308], [1.658, 1.734, 19.461], [9.285, 7.127, 23.525], [8.272, 0.189, 19.48], [0.22, 7.128, 22.0], [5.472, 7.126, 22.005], [2.884, 5.376, 23.101], [2.884, 1.878, 23.104], [4.034, 7.126, 23.529], [7.208, 5.26, 19.433], [2.885, 8.875, 23.103], [6.877, 1.877, 21.522], [6.84, 0.127, 23.475], [9.719, 3.519, 17.767], [0.141, 0.746, 14.076], [6.451, 5.319, 15.954], [9.751, 0.056, 17.906], [8.347, 1.951, 17.402], [8.913, 1.662, 14.429], [1.859, 7.517, 15.66], [4.534, 7.177, 18.08], [7.358, 3.602, 14.784], [7.827, 7.79, 14.499], [4.979, 0.847, 14.701], [8.34, 3.517, 19.552], [0.439, 1.808, 17.876], [5.758, 5.413, 18.059], [4.328, 5.614, 13.118], [0.836, 7.53, 12.182], [10.381, 9.958, 12.699], [6.738, 2.023, 15.939], [3.506, 6.907, 14.589], [2.015, 5.411, 14.246], [6.67, 6.171, 14.039], [2.834, 4.066, 13.155]]}, "run_times": ["melt and quench of 2 cells with the learned potential PET-MAD, 64 runs (165 atoms): 1,986 to 4,777 s each on 4 vCPUs (AMD EPYC, Intel Xeon).", "r²SCAN relaxation, 128 runs (165 atoms): 116 to 967 s each on 16 vCPUs (AMD EPYC, Intel Xeon).", "HSE06 single point, 4 runs (165 atoms): 430 to 681 s each on 16 vCPUs (AMD EPYC)."]}